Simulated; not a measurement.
{"series": "dissociative adsorption, as the site changes (reaction: SiCl₃CH₃(g) → SiCl₂CH₃* + Cl*; crystal: 4H-SiC; face: (000-1) with bilayer steps; cover of the other sites: H)", "what_changes": "the site", "about": "These values are gathered from the members' own records, and the series may have further members that aren't given here. A pair of members is compared in the methods that have both. The methods disagree on it if two put it in opposite orders, each by more than any stated margin, and it's otherwise too close to tell if one is within that margin. Signs are counted likewise. A percentage is null where the mean size is within the margin. Agreement between methods doesn't show that they're right.", "quantities": [{"quantity": "the barrier from the lowest earlier minimum on the surface to the saddle, in eV", "methods_and_checks": ["Plane-wave PAW DFT on slabs in the DFT code, with no zero-point terms. A learned potential proposed the structures, r²SCAN+rVV10 converged them, and any other method is a single point on those. This sort of step missed our check against measurements. Against 3 measured activation energies of hydrides' and HCl's sticking on Si(001) and Ge(001), with zero-point terms added and the lowest of our mechanisms for each, r²SCAN+rVV10 was off by 0.33 eV on average (98% of their mean size), and too low in each. On the same structures the error was 0.26 eV (77%) in HSE06-D3(BJ), 0.21 eV (62%) in rev-vdW-DF2, 0.19 eV (57%) in RPBE. An apparent activation energy of sticking is only a rough measure of the saddle's energy from the gas. RPBE has no dispersion term, so can put a state that dispersion binds, as it does a large adsorbed molecule, far too high. The methods' agreement is therefore also counted without it."], "members": [{"member": "at an atom of a step's edge and a top atom bonded to it (bare Si and bare C)", "r²SCAN+rVV10": 0.19, "HSE06-D3(BJ)": 0.12, "rev-vdW-DF2": 0.18, "RPBE": 0.46, "ωB97M-V": 0.15}, {"member": "at an atom of a step's edge and the lower terrace's nearest (bare Si and bare C)", "note": "Its reaction energy is for the product in which SiCl₂CH₃ goes to the Si atom and Cl to the C atom, and its other values are for a path on which SiCl₂CH₃ goes to the C atom and Cl to the Si atom.", "r²SCAN+rVV10": 0.52, "HSE06-D3(BJ)": 0.38, "rev-vdW-DF2": 0.51, "RPBE": 0.97}, {"member": "at two neighbouring atoms of a step's edge (bare Si and bare Si)", "note": "Its own record lists a doubt. The program warned of one of its states in rev-vdW-DF2 and RPBE.", "r²SCAN+rVV10": 0.48, "HSE06-D3(BJ)": 0.34, "rev-vdW-DF2": 0.21, "RPBE": 0.56}], "agreement": {"margin": 0.03, "all methods but RPBE": {"on_each_member's_sign": {"agree": 3, "disagree": 0}, "on_each_pair's_order": {"agree": 2, "disagree": 0, "too_close_to_tell": 1}}, "all methods": {"on_each_member's_sign": {"agree": 3, "disagree": 0}, "on_each_pair's_order": {"agree": 2, "disagree": 0, "too_close_to_tell": 1}}, "HSE06-D3(BJ) against r²SCAN+rVV10": {"on_each_member's_sign": {"agree": 3, "disagree": 0}, "on_each_pair's_order": {"agree": 3, "disagree": 0}, "mean_difference": -0.117, "mean_absolute_difference_as_percent_of_the_mean_size": 29.4, "mean_absolute_difference_in_changes_between_members_as_percent_of_their_mean_size": 21.2}, "rev-vdW-DF2 against r²SCAN+rVV10": {"on_each_member's_sign": {"agree": 3, "disagree": 0}, "on_each_pair's_order": {"agree": 2, "disagree": 0, "too_close_to_tell": 1}, "mean_difference": -0.0967, "mean_absolute_difference_as_percent_of_the_mean_size": 24.4, "mean_absolute_difference_in_changes_between_members_as_percent_of_their_mean_size": 78.8}, "RPBE against r²SCAN+rVV10": {"on_each_member's_sign": {"agree": 3, "disagree": 0}, "on_each_pair's_order": {"agree": 3, "disagree": 0}, "mean_difference": 0.267, "mean_absolute_difference_as_percent_of_the_mean_size": 67.2, "mean_absolute_difference_in_changes_between_members_as_percent_of_their_mean_size": 112.1}}}, {"quantity": "the largest rise on the whole way from the reactants to the products, any desorption included, in eV", "methods_and_checks": ["Plane-wave PAW DFT on slabs in the DFT code, with no zero-point terms. A learned potential proposed the structures, r²SCAN+rVV10 converged them, and any other method is a single point on those. This sort of step missed our check against measurements. Against 3 measured activation energies of hydrides' and HCl's sticking on Si(001) and Ge(001), with zero-point terms added and the lowest of our mechanisms for each, r²SCAN+rVV10 was off by 0.33 eV on average (98% of their mean size), and too low in each. On the same structures the error was 0.26 eV (77%) in HSE06-D3(BJ), 0.21 eV (62%) in rev-vdW-DF2, 0.19 eV (57%) in RPBE. An apparent activation energy of sticking is only a rough measure of the saddle's energy from the gas. RPBE has no dispersion term, so can put a state that dispersion binds, as it does a large adsorbed molecule, far too high. The methods' agreement is therefore also counted without it."], "members": [{"member": "at an atom of a step's edge and a top atom bonded to it (bare Si and bare C)", "r²SCAN+rVV10": 0.19, "HSE06-D3(BJ)": 0.12, "rev-vdW-DF2": 0.18, "RPBE": 0.62, "ωB97M-V": 0.15}, {"member": "at an atom of a step's edge and the lower terrace's nearest (bare Si and bare C)", "note": "Its reaction energy is for the product in which SiCl₂CH₃ goes to the Si atom and Cl to the C atom, and its other values are for a path on which SiCl₂CH₃ goes to the C atom and Cl to the Si atom.", "r²SCAN+rVV10": 0.52, "HSE06-D3(BJ)": 0.38, "rev-vdW-DF2": 0.51, "RPBE": 1.11}, {"member": "at two neighbouring atoms of a step's edge (bare Si and bare Si)", "note": "Its own record lists a doubt. The program warned of one of its states in rev-vdW-DF2 and RPBE.", "r²SCAN+rVV10": 0.48, "HSE06-D3(BJ)": 0.34, "rev-vdW-DF2": 0.21, "RPBE": 0.71}], "agreement": {"margin": 0.03, "all methods but RPBE": {"on_each_member's_sign": {"agree": 3, "disagree": 0}, "on_each_pair's_order": {"agree": 2, "disagree": 0, "too_close_to_tell": 1}}, "all methods": {"on_each_member's_sign": {"agree": 3, "disagree": 0}, "on_each_pair's_order": {"agree": 2, "disagree": 0, "too_close_to_tell": 1}}, "HSE06-D3(BJ) against r²SCAN+rVV10": {"on_each_member's_sign": {"agree": 3, "disagree": 0}, "on_each_pair's_order": {"agree": 3, "disagree": 0}, "mean_difference": -0.117, "mean_absolute_difference_as_percent_of_the_mean_size": 29.4, "mean_absolute_difference_in_changes_between_members_as_percent_of_their_mean_size": 21.2}, "rev-vdW-DF2 against r²SCAN+rVV10": {"on_each_member's_sign": {"agree": 3, "disagree": 0}, "on_each_pair's_order": {"agree": 2, "disagree": 0, "too_close_to_tell": 1}, "mean_difference": -0.0967, "mean_absolute_difference_as_percent_of_the_mean_size": 24.4, "mean_absolute_difference_in_changes_between_members_as_percent_of_their_mean_size": 78.8}, "RPBE against r²SCAN+rVV10": {"on_each_member's_sign": {"agree": 3, "disagree": 0}, "on_each_pair's_order": {"agree": 3, "disagree": 0}, "mean_difference": 0.417, "mean_absolute_difference_as_percent_of_the_mean_size": 105.0, "mean_absolute_difference_in_changes_between_members_as_percent_of_their_mean_size": 109.1}}}, {"quantity": "the saddle's energy from the gas, in eV", "methods_and_checks": ["Plane-wave PAW DFT on slabs in the DFT code, with no zero-point terms. A learned potential proposed the structures, r²SCAN+rVV10 converged them, and any other method is a single point on those. This sort of step missed our check against measurements. Against 3 measured activation energies of hydrides' and HCl's sticking on Si(001) and Ge(001), with zero-point terms added and the lowest of our mechanisms for each, r²SCAN+rVV10 was off by 0.33 eV on average (98% of their mean size), and too low in each. On the same structures the error was 0.26 eV (77%) in HSE06-D3(BJ), 0.21 eV (62%) in rev-vdW-DF2, 0.19 eV (57%) in RPBE. An apparent activation energy of sticking is only a rough measure of the saddle's energy from the gas. RPBE has no dispersion term, so can put a state that dispersion binds, as it does a large adsorbed molecule, far too high. The methods' agreement is therefore also counted without it."], "members": [{"member": "at an atom of a step's edge and a top atom bonded to it (bare Si and bare C)", "r²SCAN+rVV10": -0.35, "HSE06-D3(BJ)": -0.59, "rev-vdW-DF2": -0.34, "RPBE": 0.62, "ωB97M-V": -0.5}, {"member": "at an atom of a step's edge and the lower terrace's nearest (bare Si and bare C)", "note": "Its reaction energy is for the product in which SiCl₂CH₃ goes to the Si atom and Cl to the C atom, and its other values are for a path on which SiCl₂CH₃ goes to the C atom and Cl to the Si atom.", "r²SCAN+rVV10": 0.0, "HSE06-D3(BJ)": -0.41, "rev-vdW-DF2": -0.15, "RPBE": 1.11}, {"member": "at two neighbouring atoms of a step's edge (bare Si and bare Si)", "note": "Its own record lists a doubt. The program warned of one of its states in RPBE.", "r²SCAN+rVV10": 0.06, "HSE06-D3(BJ)": -0.25, "rev-vdW-DF2": -0.22, "RPBE": 0.71}], "agreement": {"margin": 0.03, "all methods but RPBE": {"on_each_member's_sign": {"agree": 1, "disagree": 1, "too_close_to_tell": 1}, "on_each_pair's_order": {"agree": 2, "disagree": 1}}, "all methods": {"on_each_member's_sign": {"agree": 0, "disagree": 3}, "on_each_pair's_order": {"agree": 2, "disagree": 1}}, "HSE06-D3(BJ) against r²SCAN+rVV10": {"on_each_member's_sign": {"agree": 1, "disagree": 1, "too_close_to_tell": 1}, "on_each_pair's_order": {"agree": 3, "disagree": 0}, "mean_difference": -0.32, "mean_absolute_difference_as_percent_of_the_mean_size": 234.1, "mean_absolute_difference_in_changes_between_members_as_percent_of_their_mean_size": 41.5}, "rev-vdW-DF2 against r²SCAN+rVV10": {"on_each_member's_sign": {"agree": 1, "disagree": 1, "too_close_to_tell": 1}, "on_each_pair's_order": {"agree": 2, "disagree": 1}, "mean_difference": -0.14, "mean_absolute_difference_as_percent_of_the_mean_size": 107.3, "mean_absolute_difference_in_changes_between_members_as_percent_of_their_mean_size": 70.7}, "RPBE against r²SCAN+rVV10": {"on_each_member's_sign": {"agree": 1, "disagree": 1, "too_close_to_tell": 1}, "on_each_pair's_order": {"agree": 2, "disagree": 1}, "mean_difference": 0.91, "mean_absolute_difference_as_percent_of_the_mean_size": 665.9, "mean_absolute_difference_in_changes_between_members_as_percent_of_their_mean_size": 112.2}}}, {"quantity": "the adsorption energy, in eV", "methods_and_checks": ["Plane-wave PAW DFT on slabs in the DFT code, with no zero-point terms. A learned potential proposed the structures, r²SCAN+rVV10 converged them, and any other method is a single point on those. This sort of step missed our check against measurements. Against 3 measured activation energies of hydrides' and HCl's sticking on Si(001) and Ge(001), with zero-point terms added and the lowest of our mechanisms for each, r²SCAN+rVV10 was off by 0.33 eV on average (98% of their mean size), and too low in each. On the same structures the error was 0.26 eV (77%) in HSE06-D3(BJ), 0.21 eV (62%) in rev-vdW-DF2, 0.19 eV (57%) in RPBE. An apparent activation energy of sticking is only a rough measure of the saddle's energy from the gas. RPBE has no dispersion term, so can put a state that dispersion binds, as it does a large adsorbed molecule, far too high. The methods' agreement is therefore also counted without it."], "members": [{"member": "at an atom of a step's edge and a top atom bonded to it (bare Si and bare C)", "r²SCAN+rVV10": -0.54, "HSE06-D3(BJ)": -0.71, "rev-vdW-DF2": -0.52, "RPBE": 0.15, "ωB97M-V": -0.65}, {"member": "at an atom of a step's edge and the lower terrace's nearest (bare Si and bare C)", "note": "Its reaction energy is for the product in which SiCl₂CH₃ goes to the Si atom and Cl to the C atom, and its other values are for a path on which SiCl₂CH₃ goes to the C atom and Cl to the Si atom.", "r²SCAN+rVV10": -0.51, "HSE06-D3(BJ)": -0.79, "rev-vdW-DF2": -0.66, "RPBE": 0.14}, {"member": "at two neighbouring atoms of a step's edge (bare Si and bare Si)", "note": "Its own record lists a doubt. The program warned of one of its states in rev-vdW-DF2 and RPBE.", "r²SCAN+rVV10": -0.42, "HSE06-D3(BJ)": -0.59, "rev-vdW-DF2": -0.43, "RPBE": 0.15}], "agreement": {"margin": 0.03, "all methods but RPBE": {"on_each_member's_sign": {"agree": 3, "disagree": 0}, "on_each_pair's_order": {"agree": 2, "disagree": 0, "too_close_to_tell": 1}}, "all methods": {"on_each_member's_sign": {"agree": 0, "disagree": 3}, "on_each_pair's_order": {"agree": 0, "disagree": 0, "too_close_to_tell": 3}}, "HSE06-D3(BJ) against r²SCAN+rVV10": {"on_each_member's_sign": {"agree": 3, "disagree": 0}, "on_each_pair's_order": {"agree": 2, "disagree": 0, "too_close_to_tell": 1}, "mean_difference": -0.207, "mean_absolute_difference_as_percent_of_the_mean_size": 42.2, "mean_absolute_difference_in_changes_between_members_as_percent_of_their_mean_size": 91.7}, "rev-vdW-DF2 against r²SCAN+rVV10": {"on_each_member's_sign": {"agree": 3, "disagree": 0}, "on_each_pair's_order": {"agree": 2, "disagree": 0, "too_close_to_tell": 1}, "mean_difference": -0.0467, "mean_absolute_difference_as_percent_of_the_mean_size": 12.2, "mean_absolute_difference_in_changes_between_members_as_percent_of_their_mean_size": 141.7}, "RPBE against r²SCAN+rVV10": {"on_each_member's_sign": {"agree": 0, "disagree": 3}, "on_each_pair's_order": {"agree": 0, "disagree": 0, "too_close_to_tell": 3}, "mean_difference": 0.637, "mean_absolute_difference_as_percent_of_the_mean_size": 129.9, "mean_absolute_difference_in_changes_between_members_as_percent_of_their_mean_size": 100.0}}}, {"quantity": "the reaction energy, in eV", "methods_and_checks": ["Plane-wave PAW DFT on slabs in the DFT code, with no zero-point terms. A learned potential proposed the structures, r²SCAN+rVV10 converged them, and any other method is a single point on those. This sort of step missed our check against measurements. Against 3 measured activation energies of hydrides' and HCl's sticking on Si(001) and Ge(001), with zero-point terms added and the lowest of our mechanisms for each, r²SCAN+rVV10 was off by 0.33 eV on average (98% of their mean size), and too low in each. On the same structures the error was 0.26 eV (77%) in HSE06-D3(BJ), 0.21 eV (62%) in rev-vdW-DF2, 0.19 eV (57%) in RPBE. An apparent activation energy of sticking is only a rough measure of the saddle's energy from the gas. RPBE has no dispersion term, so can put a state that dispersion binds, as it does a large adsorbed molecule, far too high. The methods' agreement is therefore also counted without it."], "members": [{"member": "at an atom of a step's edge and a top atom bonded to it (bare Si and bare C)", "r²SCAN+rVV10": -3.23, "HSE06-D3(BJ)": -3.58, "rev-vdW-DF2": -3.08, "RPBE": -1.79, "ωB97M-V": -3.49}, {"member": "at an atom of a step's edge and the lower terrace's nearest (bare Si and bare C)", "note": "Its reaction energy is for the product in which SiCl₂CH₃ goes to the Si atom and Cl to the C atom, and its other values are for a path on which SiCl₂CH₃ goes to the C atom and Cl to the Si atom.", "r²SCAN+rVV10": -1.18, "HSE06-D3(BJ)": -1.71, "rev-vdW-DF2": -1.34, "RPBE": 0.06}, {"member": "at two neighbouring atoms of a step's edge (bare Si and bare Si)", "note": "Its own record lists a doubt. The program warned of one of its states in RPBE.", "r²SCAN+rVV10": -2.88, "HSE06-D3(BJ)": -3.35, "rev-vdW-DF2": -2.91, "RPBE": -1.58}], "agreement": {"margin": 0.03, "all methods but RPBE": {"on_each_member's_sign": {"agree": 3, "disagree": 0}, "on_each_pair's_order": {"agree": 3, "disagree": 0}}, "all methods": {"on_each_member's_sign": {"agree": 2, "disagree": 1}, "on_each_pair's_order": {"agree": 3, "disagree": 0}}, "HSE06-D3(BJ) against r²SCAN+rVV10": {"on_each_member's_sign": {"agree": 3, "disagree": 0}, "on_each_pair's_order": {"agree": 3, "disagree": 0}, "mean_difference": -0.45, "mean_absolute_difference_as_percent_of_the_mean_size": 18.5, "mean_absolute_difference_in_changes_between_members_as_percent_of_their_mean_size": 8.8}, "rev-vdW-DF2 against r²SCAN+rVV10": {"on_each_member's_sign": {"agree": 3, "disagree": 0}, "on_each_pair's_order": {"agree": 3, "disagree": 0}, "mean_difference": -0.0133, "mean_absolute_difference_as_percent_of_the_mean_size": 4.7, "mean_absolute_difference_in_changes_between_members_as_percent_of_their_mean_size": 15.1}, "RPBE against r²SCAN+rVV10": {"on_each_member's_sign": {"agree": 2, "disagree": 1}, "on_each_pair's_order": {"agree": 3, "disagree": 0}, "mean_difference": 1.33, "mean_absolute_difference_as_percent_of_the_mean_size": 54.6, "mean_absolute_difference_in_changes_between_members_as_percent_of_their_mean_size": 9.8}}}]}